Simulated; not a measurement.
{"material": "amorphous Zn₆₇Sn₃₃ oxide", "nominal_atomic_percent": {"O": 57.08, "Sn": 14.16, "Zn": 28.76}, "how_its_cells_were_made": "The learned potential PET-MAD-S 1.6 cooled 6 melts of about 99 atoms (starting temperature 3200 to 3600 K) at 70 to 240 K/ps, with its pressure corrected to DFT's, to 45% of their starting temperature, and then to 300 K in a few ps. VASP, in r²SCAN+rVV10 without spin, then relaxed each glass's atoms and volume at 0 K. Springs kept the hot anions from pairing. So fast a quench leaves more disorder than a real glass has, and the composition may really crystallise or unmix.", "cell": "Number 3 of 6. One cell's values scatter about the glass's.", "atoms_in_the_cell": {"O": 57, "Sn": 14, "Zn": 29}, "structure": {"method": "A learned potential's quench, last relaxed in r²SCAN+rVV10 by our DFT code.", "cubic_cell_side_angstrom": 10.696, "positions_angstrom": {"O": [[4.85, 4.09, 7.53], [4.87, 7.52, 1.5], [6.57, 3.19, 0.78], [9.5, 2.9, 4.14], [0.85, 5.96, 5.03], [4.12, 3.54, 10.15], [1.71, 3.03, 5.16], [0.64, 0.83, 1.38], [2.22, 2.38, 7.65], [10.69, 5.14, 9.51], [0.99, 7.93, 0.29], [4.09, 1.95, 2.46], [8.68, 0.71, 2.87], [9.35, 9.13, 1.51], [2.92, 9.51, 1.8], [2.05, 0.37, 3.77], [7.12, 4.79, 5.25], [0.11, 5.84, 1.79], [4.09, 6.75, 7.61], [10.11, 1.98, 8.34], [7.79, 3.6, 9.02], [3.61, 8.7, 9.79], [1.41, 7.72, 7.83], [7.9, 5.81, 0.67], [6.1, 1.19, 8.89], [1.41, 10.37, 6.64], [2.67, 7.12, 2.86], [0.48, 8.69, 3.73], [4.5, 9.77, 3.95], [9.97, 4.4, 6.85], [8.71, 7.76, 5.76], [6.62, 0.15, 5.47], [7.7, 2.29, 6.61], [0.83, 10.35, 9.36], [6.48, 8.97, 9.8], [5.15, 4.91, 2.49], [7.25, 5.99, 7.58], [1.38, 2.93, 10.04], [5.58, 6.07, 9.8], [8.7, 10.22, 7.91], [4.17, 1.75, 5.79], [9.33, 10.66, 5.34], [6.0, 10.61, 1.18], [3.59, 5.29, 5.28], [2.08, 4.02, 2.08], [8.79, 0.53, 10.36], [2.17, 4.93, 7.66], [6.48, 2.17, 3.7], [8.76, 6.92, 3.22], [2.67, 5.81, 10.57], [5.65, 7.07, 4.74], [4.03, 10.53, 8.07], [3.53, 0.78, 10.68], [3.01, 8.26, 5.54], [9.16, 7.58, 9.9], [9.97, 3.21, 0.87], [6.14, 8.76, 7.03]], "Sn": [[2.3, 9.52, 8.27], [2.58, 0.83, 1.82], [2.93, 7.66, 0.77], [7.89, 9.44, 6.3], [8.11, 1.52, 4.76], [0.58, 3.62, 8.21], [5.06, 10.37, 9.9], [0.89, 4.5, 0.53], [2.34, 6.58, 6.4], [3.91, 5.23, 9.03], [3.31, 3.51, 6.29], [9.35, 7.11, 1.33], [7.97, 4.21, 7.06], [2.42, 9.06, 3.8]], "Zn": [[4.97, 8.73, 5.55], [5.45, 0.89, 7.02], [3.0, 2.04, 9.35], [4.87, 1.01, 4.17], [7.71, 6.24, 9.41], [4.35, 6.36, 3.53], [0.31, 7.07, 9.29], [8.39, 9.36, 9.61], [10.49, 0.22, 7.49], [7.51, 6.68, 4.61], [9.91, 10.02, 3.48], [6.0, 1.76, 1.79], [10.03, 2.14, 2.45], [3.93, 3.75, 1.47], [8.13, 1.49, 8.63], [1.54, 5.54, 3.23], [8.28, 3.86, 0.32], [10.17, 7.3, 4.59], [6.33, 4.06, 3.7], [0.25, 9.71, 0.43], [5.53, 5.83, 6.38], [5.16, 9.23, 2.23], [5.97, 5.96, 1.02], [7.98, 10.58, 1.27], [5.96, 3.05, 9.61], [1.98, 1.14, 5.58], [10.53, 1.54, 10.29], [0.05, 3.98, 5.1], [5.51, 7.76, 8.62]]}}, "density": {"method": "The volume that VASP's r²SCAN+rVV10 gave after the learned potential's quench.", "known_error": "It was 4% from the measured density (root mean square) in 45 oxide glasses and dense films.", "g_per_cm3": 6.07}, "thermal_conductivity": {"method": "Calculated by the harmonic theory of Allen and Feldman, in r²SCAN+rVV10 without spin, by our plane-wave PAW DFT code. That relaxed the cell's atoms again at its volume, to 0.003 eV/Å, and found its force constants by perturbation theory, at 500 eV and Γ. They were interpolated to 4×4×4 wavevectors, with the long-ranged forces of the Born charges. A mode's diffusivity sums its couplings to the others by the heat flux, and we gave that sum's delta function a Gaussian's standard deviation of 0.97 meV, which is four spacings of the lower half of the modes. The modes have Bose–Einstein statistics, and the structure is frozen at every temperature. Anharmonicity, the long free paths of sound waves, any electrons' heat and a film's interfaces are left out.", "known_error": "It usually reads low, and it failed its check on films. For about 55 bulk oxide glasses at room temperature, it gave a median 0.8 of the measured value, and 0.65 to 1.1 for eight in ten. About a quarter of those were measured as diffusivities, which we multiplied by our own heat capacities. For 19 oxide and nitride films the median was 0.8 too, but that range was 0.5 to 1.6, and it predicted the changes between one laboratory's films no better than assuming none. In–Zn and In–Ga–Zn oxides read 0.45 to 0.75, and no oxide of Hf or Zr could be checked. Other temperatures are nearly unchecked, and the cold values can be much lower still, as Si₃N₄'s was at 100 K.", "at_300_k_w_per_m_k": 0.79, "along_x_y_and_z_at_300_k_w_per_m_k": [0.782, 0.783, 0.806], "by_temperature_w_per_m_k": {"100 K": 0.455, "150 K": 0.591, "200 K": 0.683, "250 K": 0.747, "300 K": 0.79, "400 K": 0.843, "500 K": 0.872, "600 K": 0.889}}, "dielectric_response": {"method": "Perturbation theory in r²SCAN+rVV10 by our DFT code, on a shifted 2×2×2 mesh, with the ions' part from the harmonic modes at Γ. One soft mode can dominate that part in a cell.", "known_error": "These weren't themselves checked against measurements. In 356 oxide cells both constants were a median 2% above those of a method in VASP, whose static constant erred by about 25% against measured oxides. That one was 1.6 to 1.8 times too high for five of nine films with much La or Zr, and only 0.4 to 0.6 of the four highest measured constants, those of Nb₂O₅, SrTa₂O₆, LaLuO₃ and a bismuth borate.", "electronic_dielectric_constant": 4.28, "static_dielectric_constant": 14.7, "mean_born_charges_e": {"O": -2.06, "Sn": 3.91, "Zn": 2.16}}, "notes_on_the_results": {"remarks": ["1 of the 6 melts showed Bragg peaks at first, and ended amorphous only when cooled again, faster."]}, "run_times": ["r²SCAN+rVV10 relaxation, perturbation theory with a field and Allen–Feldman sums in our DFT code (100 atoms): 800 s on 16 vCPUs (AMD EPYC)."]}